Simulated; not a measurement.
{"formula": "Y3AlC3", "space_group": "Pmma", "property": "one free layer's structure and bands, and the energy to peel it off the crystal", "method": {"name": "r²SCAN+rVV10", "program": "dft", "known_error": "Layers with moments or a Hubbard U are all but untested against measurement, and in our tests of r²SCAN+rVV10 on others its exfoliation energies lay within the wide scatter of measurements for three crystals and 35% under the one measurement for a fourth, and of gapless layers only graphene has been compared, whose work function it put 0.3 eV too low."}, "notes": ["The layer's values leave out spin–orbit coupling.", "r²SCAN can give a metal moments that the real one lacks, so the layer's may be false, and so may the bands that it has with them.", "The layer was relaxed with about 14 Å of vacuum between its images, keeping its symmetry, and wasn't tested for distortions or unstable vibrations. Its cell is converged to about 0.3% by its stress, with any steps made between relaxations in fixed cells.", "The space group and the ground state are the bulk crystal's, as are the sizes of the errors in the later notes, though their warnings about the method hold for the layer too."], "caution": "Some of these results are doubtful; see the notes after them.", "values": {"exfoliation_energy_meV_per_Å2": 237.1, "exfoliation_energy_meV_per_atom": 425, "layer_band_gap_eV": 0.0, "layer_states_at_fermi_level_per_eV_per_atom": 0.55, "layer_work_function_eV": 4.65, "layer_magnetic_order": "ferromagnetic", "layer_net_moment_μB_per_formula_unit": 0.81, "layer_thickness_between_outermost_nuclei_Å": 9.89, "layer_strain_when_freed_percent": {"least": -0.7, "greatest": 0.1}, "layer_spacing_in_the_crystal_Å": 9.96, "shortest_contact_between_layers_Å": 3.27}, "structure": {"free_layer": {"layer_group_in_its_standard_setting": "pmma", "cell": {"a": 3.542, "b": 7.037, "gamma": 90.0}, "columns": ["element", "x", "y", "height_Å"], "atoms": [["Y", 0.5, 0.0114, -2.952], ["Y", 0.5, 0.4886, -2.952], ["Y", 0.0, 0.25, -0.352], ["Y", 0.0, 0.75, 0.352], ["Y", 0.5, 0.5114, 2.952], ["Y", 0.5, 0.9886, 2.952], ["Al", 0.0, 0.25, -4.947], ["Al", 0.0, 0.75, 4.947], ["C", 0.0, 0.25, -2.95], ["C", 0.5, 0.5058, -0.661], ["C", 0.5, 0.9942, -0.661], ["C", 0.5, 0.0058, 0.661], ["C", 0.5, 0.4942, 0.661], ["C", 0.0, 0.75, 2.95]], "relaxed_in": "r²SCAN+rVV10"}, "bulk_crystal": {"cell": {"a": 7.03, "b": 3.566, "c": 9.96}, "sites": [["Y", "2e", 0.25, 0, 0.0425], ["Y", "4j", 0.009, 0.5, 0.3013], ["Al", "2e", 0.25, 0, 0.4935], ["C", "2e", 0.25, 0, 0.2915], ["C", "4j", 0.0087, 0.5, 0.9343]], "relaxed_in": "r²SCAN+rVV10", "starting_structure": "a calculated one from the Materials Project"}}, "ground_state": {"method": "r²SCAN+rVV10", "program": "dft", "energy_above_hull_meV_per_atom": 0, "magnetic_order": "none"}, "notes_on_the_results": {"notes": ["Unlike the crystal, the free layer has moments, from a start with parallel spins, which alone was tried.", "The shortest contact between the crystal's layers is Y–Al, which may be partly a chemical bond, unlike those in the van der Waals crystals of our tests."]}, "run_times": {"this_property": ["r²SCAN+rVV10 single point, 10 runs (14 atoms): from 12 s (896 k-points) to 2.8 min (128 k-points, spin-polarised, cell with vacuum) on 16 vCPUs, summing to 7.6 min.", "r²SCAN+rVV10 relaxation in a fixed cell, 4 runs (14 atoms, 128 k-points, spin-polarised, cell with vacuum): from 5.2 min (7 steps) to 14 min (6 steps) on 16 vCPUs (AMD EPYC), summing to 38 min.", "r²SCAN+rVV10 single point with band energies (14 atoms, 128 k-points, bands at 105 k-points, spin-polarised, cell with vacuum): 2.8 min on 16 vCPUs (AMD EPYC).", "Together these used 13 vCPU-hours."]}}